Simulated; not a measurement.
{"formula": "PuO2(O2)·4H2O", "space_group": "C2/c", "property": "refractive index and optical absorption", "method": {"name": "r²SCAN+rVV10 by independent particles, moved to HSE06's gap, without excitons, local fields, phonons or spin–orbit coupling", "program": "dft", "known_error": "We have no test on magnets, and in our tests on 54 other crystals with direct gaps over 1.2 eV, it missed the refractive index measured below the gap by 3% on average."}, "notes": ["Local fields, which are strong in an O–O pair, would lower the index most along its bond, and can halve the birefringence.", "Spin–orbit coupling, which is left out, splits a partly filled f shell, and may change the gap and this spectrum markedly.", "The onsets share the error of HSE06's gap. We have no test on such magnets, and in our tests on four magnetic dioxides of actinides HSE06 missed the measured gap by 0.3 eV on average.", "Coordinates of k are in the reciprocal axes of the conventional cell.", "The remaining notes are on the crystal's structure and ground state.", "A partly filled 5f shell has several states in r²SCAN, and a calculation can end in one that is up to 0.1 eV per atom above the lowest, with another gap and another ranking of the magnetic orders.", "r²SCAN puts the filled 5f levels of plutonium too high and the empty ones too low, so the real gap may be much wider than r²SCAN's, as it was by 1.5 to 2 eV in our tests of three dioxides.", "r²SCAN+rVV10 can choose the wrong magnetic order, or give one to a crystal that really has none."], "caution": "Some of these results are doubtful; see the notes after them.", "values": {"refractive_index_at_long_wavelengths": 1.74, "electronic_permittivity": 3.03, "refractive_index_at_589_nm": 1.8, "refractive_index_at_589_nm_by_polarisation": {"perpendicular to the bc plane": 1.63, "along b": 1.83, "along c": 1.94}, "birefringence_at_long_wavelengths": 0.205, "birefringence_at_589_nm": 0.305, "abbe_number": 9.8, "onset_of_direct_absorption_at_1_per_μm_eV": 2.87, "onset_above_band_gap_eV": 0.0, "onset_of_direct_absorption_at_10_per_μm_eV": 2.89, "direct_absorption_at_589_nm_per_μm": 0, "efficiency_of_an_ideal_solar_cell_0.5_μm_thick_by_direct_absorption_percent": 5.7}, "structure": {"cell": {"a": 13.894, "b": 6.413, "c": 8.471, "beta": 123.49}, "sites": [["Pu", "4a", 0, 0, 0], ["O", "8f", 0.0241, 0.2549, 0.0934], ["O", "8f", 0.0617, 0.1209, 0.8063], ["O", "8f", 0.1653, 0.4874, 0.9602], ["O", "8f", 0.2027, 0.0817, 0.6674], ["H", "8f", 0.1082, 0.4099, 0.4401], ["H", "8f", 0.1215, 0.3599, 0.8946], ["H", "8f", 0.2485, 0.4476, 0.3814], ["H", "8f", 0.2483, 0.4449, 0.195]], "relaxed_in": "r²SCAN+rVV10", "starting_structure": "a guess, made by putting other elements into another crystal's structure, and relaxing or resizing it with learned potentials"}, "ground_state": {"method": "r²SCAN+rVV10", "program": "dft", "energy_above_hull_meV_per_atom": 16, "magnetic_order": "ferromagnetic", "kind_of_order_is_decided_in_this_method": false}, "notes_on_the_results": {"notes": ["Every transition is moved up by 1.46 eV, which makes the least direct gap 2.87 eV, as in HSE06. That is also its band gap.", "The transition across r²SCAN+rVV10's least direct gap, at the zone-boundary point k = (1, 0, 0), is forbidden or nearly so: its Kane energy 2|p|²/m is under 0.01 eV. No transition at that point up to 3.0 eV higher has a mean Kane energy of 1 eV. But absorption is strong just above that gap, so the transition across the least direct gap doesn't describe the edge.", "Some polarisation reaches 1 per μm at 2.87 eV, and at 4.02 eV all of them do, a spread of 1.15 eV. The first polarisation lies along c and the last at 62° from c, 59° apart. In between, the strongest absorption falls back to 1.1 per μm, at 3.63 eV.", "Up to 10 eV, the mean ε₂, smoothed by 0.1 eV, has 8 peaks, of which the lowest in energy and the most prominent are 1.1 at 2.9 eV, 0.91 at 3.4 eV, 1.3 at 5.0 eV and 1.6 at 7.3 eV.", "Sunlight (AM1.5G) offers 2.6 mA/cm² above the band gap of 2.87 eV, of which a film 500 nm thick on a mirror, with no reflection at its front, absorbs 2.4. With only the radiative loss of a perfect absorber with that gap, a film's efficiency would be 5.7%. That is as uncertain as the absorption near the edge.", "The shift exceeds the gap that it corrects, so the strength of the absorption near the edge is uncertain. Where that absorption is strong, the index is uncertain too, even at long wavelengths. In a magnet one shift for all transitions is crude, and those within an ion's own shell, which colour many such crystals, are missing. Local fields would lower the index and the absorption most for light polarised perpendicular to its chains. With Pu, spin–orbit coupling could lower the edge by anything from almost nothing to about 1.2 eV, and no value from this spectrum is corrected for that. If p, d or f levels of Pu form a band edge, spin–orbit coupling mixes them, which can brighten a weak or forbidden transition, though not one that parity forbids, and can shrink the spread between polarisations. r²SCAN+rVV10 misplaces the f levels of Pu, so the transitions from or to them are unreliable.", "The remaining notes are on the crystal's structure and ground state.", "The ground state's moments on plutonium are the spins alone, without the orbital moments that spin–orbit coupling brings. The real moments on plutonium, and their order, may be quite different, or they may vanish.", "The magnetic order is undecided, since the lowest states are too close to rank with confidence."]}, "run_times": {"this_property": ["HSE06 single point with band energies, 2 runs (34 atoms, 30 k-points, bands at 5 k-points, spin-polarised): 8.7 to 9.6 min each on 16 vCPUs (Intel Xeon).", "PBEsol+U single point, 2 runs (34 atoms, 12 k-points, spin-polarised): 38 to 90 s each on 4 vCPUs (Intel Xeon).", "PBEsol+U search for the lowest filling of the orbitals (34 atoms, 12 k-points, spin-polarised, light settings): 2.1 min on 4 vCPUs (Intel Xeon).", "r²SCAN+rVV10 single point with independent-particle optics, 2 runs (34 atoms, 144 k-points, spin-polarised): 3.3 min (1 k-point for the optics, 65 empty bands) and 14 min (103 empty bands, k·p interpolation between the k-points) on 16 vCPUs (Intel Xeon).", "Together these used 9.7 vCPU-hours."]}}